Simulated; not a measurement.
{"formula": "Fr2RbIrF6", "space_group": "Fm-3m", "property": "refractive index and optical absorption", "method": {"name": "r²SCAN by independent particles, moved to HSE06's gap, without excitons, local fields, phonons or spin–orbit coupling", "program": "dft", "known_error": "In our tests on 54 crystals with direct gaps over 1.2 eV, it missed the refractive index measured below the gap by 3% on average, while Abbe numbers were about a quarter too high, and absorption near the edge was often only half the measured."}, "notes": ["If p, d or f levels of Ir form a band edge, spin–orbit coupling mixes them, which can brighten a weak or forbidden transition, though not one that parity forbids.", "If this gap lies between the filled and the empty d levels of Ir, excitations within that shell can absorb light far below it.", "The onsets share the error of HSE06's gap. We have no test on such crystals, and in our tests on nine compounds of Pd, Pt or Ir without moments, none an oxide, fluoride or chloride, HSE06 missed the measured gap by 0.3 eV on average, either way.", "The remaining notes are on the crystal's structure and ground state.", "Nearly all the compounds of Fr from which the hull is built are copies of like elements' compounds, so a missing competing phase is likelier than usual.", "In our tests on compounds of Rh, Ir, Pd, Pt or Au with oxygen or a halogen, the gap in r²SCAN was typically 30 to 50% narrower than HSE06's, which may itself be too wide.", "With spin–orbit coupling a gap in r²SCAN is usually too narrow, so it needn't be nearer the real one than the gap without."], "caution": "Some of these results are doubtful; see the notes after them.", "values": {"refractive_index_at_long_wavelengths": 1.59, "electronic_permittivity": 2.54, "refractive_index_at_589_nm": 1.61, "abbe_number": 74, "onset_of_direct_absorption_at_1_per_μm_eV": 6.89, "onset_above_band_gap_eV": 2.36, "onset_of_direct_absorption_at_10_per_μm_eV": 8.74, "direct_absorption_at_589_nm_per_μm": 0, "efficiency_of_an_ideal_solar_cell_0.5_μm_thick_by_direct_absorption_percent": 0.0}, "structure": {"cell": {"a": 9.364}, "sites": [["Fr", "8c", 0.25, 0.25, 0.25], ["Rb", "4a", 0, 0, 0], ["Ir", "4b", 0.5, 0.5, 0.5], ["F", "24e", 0.2844, 0, 0]], "relaxed_in": "r²SCAN", "starting_structure": "a guess, made by putting other elements into another crystal's structure, with its cell estimated from like compounds, by learned potentials and a fit to DFT's volumes"}, "ground_state": {"method": "r²SCAN", "program": "dft", "energy_above_hull_meV_per_atom": 0, "magnetic_order": "none"}, "notes_on_the_results": {"notes": ["Every transition is moved up by 1.49 eV, which makes the least direct gap 4.58 eV, as in HSE06. The band gap in HSE06 is 4.53 eV, and without phonons nothing is absorbed between the two.", "The transition across r²SCAN's least direct gap, at X, is forbidden or nearly so: its Kane energy 2|p|²/m is under 0.01 eV. No transition at that point up to 3.0 eV higher has a mean Kane energy of 1 eV.", "Direct absorption that is under 1 per μm, but can still matter in a thick piece, begins at the least direct gap of 4.58 eV.", "Up to 12 eV, the mean ε₂, smoothed by 0.1 eV, has peaks of 2.5 at 9.0 eV, 5.4 at 9.8 eV and 2.2 at 11.8 eV.", "Spin–orbit coupling, which is left out, narrows the least direct gap by 0.45 eV, and may move the onsets by as much."]}, "run_times": {"this_property": ["HSE06 single point with band energies (10 atoms, 3×3×3 k-mesh, bands at 4 k-points): 11 s on 16 vCPUs (AMD EPYC).", "r²SCAN single point with independent-particle optics, 2 runs (10 atoms, 5×5×5 k-mesh): 21 s (1 k-point for the optics, 24 empty bands) and 34 s (45 empty bands, k·p interpolation between the k-points) on 4 vCPUs.", "Together these used 6.6 vCPU-minutes."]}}